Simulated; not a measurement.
{"title": "On amorphous AlF₃, one Al atom takes 2 Cl in exchange for the surface's halide", "sort": "ligand exchange", "process": "A model of a step in thermal atomic layer etching. Materials and reagents are varied systematically, so this pair needn't be a known or workable etch.", "surface": "amorphous AlF₃. The reacting atom is one of the top Al atoms, chosen for its low coordination. It starts with 5 F as neighbours, of which 1 F is terminal.", "notation": "Each energy is that of its equation's right side less the left, so it's negative where energy is released. What isn't in square brackets is a gas.", "series": [{"series": "On fluorides and fluorinated surfaces, a metal atom takes 2 Cl in exchange for the surface's halide", "what_changes": "the surface", "here": "amorphous AlF₃"}, {"series": "On surfaces of AlF₃, a metal atom takes 2 Cl in exchange for the surface's halide", "what_changes": "the face or the site", "here": "amorphous AlF₃"}, {"series": "On amorphous AlF₃, one Al atom takes 2 of an anionic ligand in exchange for the surface's halide", "what_changes": "the ligand", "here": "Cl"}, {"series": "On amorphous AlF₃, one Al atom takes one Cl after another", "what_changes": "their number", "here": 2}], "method": {"slab": "The slab is the lowest of 16 melts that were quenched within about 25 ps by the learned potential PET-MAD with D3(BJ). Both its sides were relaxed in r²SCAN+rVV10 before its lowest atoms were held. For this record DFT relaxed all but the 46 held atoms of the slab's 104 (Al₂₆F₇₈), in a periodic cell of 11.80 by 11.80 Å at 90° (1.39 nm²) that is 30 Å high.", "dft": "Plane-wave PAW DFT in our DFT code, with a cutoff of 570 eV (around which the plane waves fade out), the Γ point alone, Gaussian smearing of 0.02 eV and a dipole correction. Each gas is one molecule in a box, at the same cutoff. Structures were converged on r²SCAN+rVV10's own forces, to 0.03 eV/Å unless a doubt says otherwise, by our optimiser, in which a learned potential only chooses the next point. Each energy is then a single point with a search for lower electronic states, magnetic ones included. The values in HSE06-D3(BJ), rev-vdW-DF2, RPBE and ωB97M-V are such single points on r²SCAN+rVV10's structures, and not those methods' own minima or saddles. RPBE has no dispersion term, so can put a state that dispersion binds, as it does a large adsorbed molecule, far too high.", "search": "Each changed surface was searched with the potential PET-MAD-S 1.6, learned from r²SCAN without spin, with D3(BJ) added, in 144 to 576 relaxations from random starts, short hot dynamics, ligands placed anew and hops of anions. Only forms in which every ligand is whole and bonded to the reacting atom, and no other metal atom has moved by over 1.6 Å, were counted. Those counts include a deeper search, from new starts and with more moves of anions, for the surface with 2 Cl on its Al atom and 2 F fewer and the surface without its Al atom and 3 F. The vacancy was also searched without the limit on moves, which gained 0.1 eV at most. Molecules' shapes and spins were searched with the learned potential OrbMol-v2. DFT relaxed the lowest one or few of each, and its own lowest is given. A lower form may exist."}, "known_errors": ["This sort missed our check against the temperatures at which chlorosilanes and TiCl₄ begin to etch fluoride powders, which tests only an order. Over 17 cases, the energy of an atom's whole removal from one flat face in r²SCAN+rVV10 put 28 of 38 like pairs (74%) in the measured order, where the mark was 75% and chance gives 50%. Those cases rest on seven slabs, and no other ligand or sort of surface was tested.", "A search with twice the effort and another seed led DFT to a form of one of the changed surfaces over 0.1 eV lower in 11 of 46 repeated cases (by up to 1.33 eV). Those repeats were made without any deeper search. On halides, slabs with 1.5 to 2.1 times the atoms changed 12 cases' energies by 0.076 eV on average (2.1% of their mean size), and by at most 0.22. VASP, on the same structures and where it found the same total moments, changed 26 cases' energies by 0.035 eV on average (1.3% of their mean size), and by at most 0.18. A finer k-mesh changed 24 cases' energies by 0.007 eV on average (0.2% of their mean size), and by at most 0.08.", "With two or more ligands on the atom, one search alone can miss a far lower form. ", "Molecules and crystals passed our check of the changes between like cases, against measured or tabulated enthalpies, which include the vibrations that these energies lack. r²SCAN+rVV10's mean errors, with their shares of the enthalpies' mean size, were 0.17 eV (5%) for 19 sublimations of halides, 0.10 eV (9%) for 13 gaseous dimers and adducts, 0.31 eV (33%) for 9 gas reactions that each exchange two to four F for Cl (half of it from InF₃ alone) and 0.33 eV (35%) for 4 reactions that form gaseous acetylacetonates. In the first two groups its values mostly lie above the enthalpies. On r²SCAN+rVV10's structures the four shares were 4, 8, 50 and 52% in HSE06-D3(BJ); 11, 10, 39 and 46% in rev-vdW-DF2; 43, 42, 41 and 53% in RPBE; 4, 5, 35 and 24% in ωB97M-V.", "Energies are electronic ones, extrapolated to no smearing, with no zero-point, thermal or entropy terms and no spin–orbit coupling. They hold for this slab and coverage, and the slab's size wasn't varied for this case.", "These are differences between minima. No barrier was calculated, nor any decomposition of the ligands, and each gas is the one written molecule, though some would condense or form larger ones."], "doubts": ["An amorphous surface has many unlike sites, and this is one site of one small model."], "values": [{"quantity": "energy to take up the last ligand from its acid", "definition": "[the surface with 1 Cl on its Al atom and 1 F fewer] + HCl → [the surface with 2 Cl on its Al atom and 2 F fewer] + HF", "eV": {"r²SCAN+rVV10": 0.49, "HSE06-D3(BJ)": 0.33, "rev-vdW-DF2": 0.44, "RPBE": 0.5, "ωB97M-V": 0.44}, "agreement": "The 4 methods with dispersion agree on the sign, and span 0.16 eV, or 33% of r²SCAN+rVV10's value. RPBE, without dispersion, has the same sign as r²SCAN+rVV10."}, {"quantity": "energy for the atom to leave with its ligands", "definition": "[the surface with 2 Cl on its Al atom and 2 F fewer] → [the surface without its Al atom and 3 F] + AlFCl₂", "eV": {"r²SCAN+rVV10": 4.01, "HSE06-D3(BJ)": 3.68, "rev-vdW-DF2": 3.4, "RPBE": 2.01, "ωB97M-V": 3.89}, "agreement": "The 4 methods with dispersion agree on the sign, and span 0.61 eV, or 15% of r²SCAN+rVV10's value. RPBE, without dispersion, has the same sign as r²SCAN+rVV10."}, {"quantity": "energy for the atom to leave as its plain halide", "definition": "[the starting surface] → [the surface without its Al atom and 3 F] + AlF₃", "eV": {"r²SCAN+rVV10": 4.39, "HSE06-D3(BJ)": 3.93, "rev-vdW-DF2": 3.69, "RPBE": 2.43, "ωB97M-V": 4.2}, "agreement": "The 4 methods with dispersion agree on the sign, and span 0.70 eV, or 16% of r²SCAN+rVV10's value. RPBE, without dispersion, has the same sign as r²SCAN+rVV10."}, {"quantity": "energy of the whole removal from this site", "definition": "[the starting surface] + 2 HCl → [the surface without its Al atom and 3 F] + AlFCl₂ + 2 HF", "eV": {"r²SCAN+rVV10": 4.83, "HSE06-D3(BJ)": 4.24, "rev-vdW-DF2": 4.16, "RPBE": 2.83, "ωB97M-V": 4.63}, "agreement": "The 4 methods with dispersion agree on the sign, and span 0.67 eV, or 14% of r²SCAN+rVV10's value. RPBE, without dispersion, has the same sign as r²SCAN+rVV10."}, {"quantity": "dimerisation energy of the product", "definition": "2 AlFCl₂ → (AlFCl₂)₂", "eV": {"r²SCAN+rVV10": -2.11, "HSE06-D3(BJ)": -1.98, "rev-vdW-DF2": -1.8, "RPBE": -1.43, "ωB97M-V": -2.01}, "agreement": "The 4 methods with dispersion agree on the sign, and span 0.31 eV, or 15% of r²SCAN+rVV10's value. RPBE, without dispersion, has the same sign as r²SCAN+rVV10."}, {"quantity": "energy to take up the last ligand from another reagent", "definition": "[the surface with 1 Cl on its Al atom and 1 F fewer] + SiCl₄ → [the surface with 2 Cl on its Al atom and 2 F fewer] + SiFCl₃", "eV": {"r²SCAN+rVV10": -0.06, "HSE06-D3(BJ)": -0.11, "rev-vdW-DF2": -0.04, "RPBE": 0.03, "ωB97M-V": -0.08}, "agreement": "The 4 methods with dispersion agree on the sign, and span 0.07 eV."}, {"quantity": "energy of the whole removal from this site by that reagent", "definition": "[the starting surface] + 2 SiCl₄ → [the surface without its Al atom and 3 F] + AlFCl₂ + 2 SiFCl₃", "eV": {"r²SCAN+rVV10": 3.74, "HSE06-D3(BJ)": 3.37, "rev-vdW-DF2": 3.2, "RPBE": 1.91, "ωB97M-V": 3.59}, "agreement": "The 4 methods with dispersion agree on the sign, and span 0.54 eV, or 14% of r²SCAN+rVV10's value. RPBE, without dispersion, has the same sign as r²SCAN+rVV10."}], "states": {"about": "All of these are r²SCAN+rVV10's, unless a key names another method. An atom's number is its place in the cell, and a bonded neighbour is any atom within about 1.3 times the sum of the covalent radii. A slab's gap and edges are those of the whole thin slab at its k-points, surface states and underside included, so they aren't the material's own. Where a molecule has no bound empty level, its LUMO is a state of its box. The dipole is the whole cell's, and is positive where its positive end is on top. Numbers differ from state to state. Positions are those of the reacting atom, its ligands and their bonded neighbours, or of the atoms around a vacancy, with the vacuum along +z.", "each": [{"state": "the starting surface", "formula": "Al₂₆F₇₈", "bonded_neighbours_Å": {"Al17": "F99 1.64, F79 1.80, F37 1.80, F102 1.83, F95 1.86"}, "bonds_that_tie_it_to_the_surface_Å": {"Al17": [1.8, 1.8, 1.83, 1.86]}, "bader_charges_e": {"Al17": 2.64}, "gap_eV": {"r²SCAN+rVV10": 6.56, "HSE06-D3(BJ)": 7.94}, "band_edges_from_the_vacuum_eV": {"r²SCAN+rVV10": {"highest_filled": -9.36, "lowest_empty": -2.8}, "HSE06-D3(BJ)": {"highest_filled": -10.57, "lowest_empty": -2.63}}, "dipole_e_Å": 0.62, "positions_Å": "Al17 8.90 16.93 15.01; F37 7.12 16.92 14.73; F79 10.69 17.07 14.83; F95 8.91 18.77 14.82; F99 8.87 16.38 16.55; F102 8.98 15.66 13.69"}, {"state": "the surface with 1 Cl on its Al atom and 1 F fewer", "formula": "Al₂₆ClF₇₇", "other_starts_relaxed_by_dft_lie_higher_by_eV": [0.18, 0.41], "bonded_neighbours_Å": {"Al17": "F79 1.80, F37 1.81, F101 1.84, F95 1.86, Cl104 2.08"}, "bonds_that_tie_it_to_the_surface_Å": {"Al17": [1.8, 1.81, 1.84, 1.86]}, "ligands'_bonds_to_metal_atoms_Å": ["Cl: Cl104–Al17 2.08"], "rise_from_its_starting_place_Å": 0.02, "bader_charges_e": {"Al17": 2.61, "Cl104": -0.81}, "gap_eV": {"r²SCAN+rVV10": 5.67, "HSE06-D3(BJ)": 6.55}, "dipole_e_Å": 0.64}, {"state": "the surface with 2 Cl on its Al atom and 2 F fewer", "formula": "Al₂₆Cl₂F₇₆", "other_starts_relaxed_by_dft_lie_higher_by_eV": [0.24], "bonded_neighbours_Å": {"Al17": "F37 1.81, F79 1.81, F100 1.82, Cl103 2.08, Cl104 2.38"}, "bonds_that_tie_it_to_the_surface_Å": {"Al17": [1.81, 1.81, 1.82]}, "ligands'_bonds_to_metal_atoms_Å": ["Cl: Cl103–Al17 2.08", "Cl: Cl104–Al14 2.32, Cl104–Al17 2.38"], "rise_from_its_starting_place_Å": 0.08, "bader_charges_e": {"Al17": 2.58, "Cl103": -0.81, "Cl104": -0.8, "sum over the ligands": -1.61}, "gap_eV": {"r²SCAN+rVV10": 5.81, "HSE06-D3(BJ)": 6.68}, "band_edges_from_the_vacuum_eV": {"r²SCAN+rVV10": {"highest_filled": -8.54, "lowest_empty": -2.73}, "HSE06-D3(BJ)": {"highest_filled": -9.23, "lowest_empty": -2.55}}, "dipole_e_Å": 0.67, "positions_Å": "Al14 8.87 19.71 13.20; Al17 8.88 16.69 15.09; F37 7.11 16.84 14.74; F79 10.65 16.93 14.81; F100 8.93 15.59 13.65; Cl103 8.85 15.65 16.89; Cl104 8.95 19.04 15.43"}, {"state": "HCl", "formula": "HCl", "bonded_neighbours_Å": {"H1": "Cl2 1.28"}, "bader_charges_e": {"H1": 0.29, "Cl2": -0.29}}, {"state": "HF", "formula": "HF", "bonded_neighbours_Å": {"H1": "F2 0.92"}, "bader_charges_e": {"H1": 0.72, "F2": -0.72}}, {"state": "the surface without its Al atom and 3 F", "formula": "Al₂₅F₇₅", "other_starts_relaxed_by_dft_lie_higher_by_eV": [0.28, 0.29, 0.43, 0.45, 0.72], "bonded_neighbours_Å": {"F36": "Al21 1.72, Al14 1.96", "F92": "Al14 1.66", "Al10": "F100 1.73, F44 1.73, F66 1.75, F70 1.76, F59 1.83", "Al14": "F92 1.66, F35 1.85, F45 1.86, F66 1.86, F89 1.87, F36 1.96", "Al21": "F26 1.71, F36 1.72, F37 1.75, F42 1.80, F75 1.82", "Al23": "F76 1.71, F97 1.73, F59 1.74, F96 1.76, F34 1.80", "F96": "Al23 1.76, Al16 1.88", "Al16": "F30 1.63, F87 1.76, F88 1.80, F81 1.87, F96 1.88"}, "gap_eV": {"r²SCAN+rVV10": 6.15, "HSE06-D3(BJ)": 7.52}, "dipole_e_Å": 0.1, "positions_Å": "Al10 11.56 5.80 13.32; Al14 8.76 7.96 13.40; Al16 12.35 1.02 14.53; Al21 5.82 6.28 13.56; Al23 10.15 2.70 12.50; F36 7.53 6.43 13.46; F92 8.89 7.92 15.05; F96 10.89 2.07 13.97"}, {"state": "AlFCl₂", "formula": "AlCl₂F", "bonded_neighbours_Å": {"Al1": "F2 1.63, Cl4 2.06, Cl3 2.06"}, "bader_charges_e": {"Al1": 2.5, "F2": -0.87, "Cl3": -0.81, "Cl4": -0.81}, "homo_lumo_gap_eV": {"r²SCAN+rVV10": 6.73, "HSE06-D3(BJ)": 7.37}, "positions_Å": "Al1 8.07 8.00 8.28; F2 7.46 8.01 6.76; Cl3 8.34 6.20 9.24; Cl4 8.53 9.80 9.18"}, {"state": "AlF₃", "formula": "AlF₃", "bonded_neighbours_Å": {"Al1": "F4 1.63, F3 1.63, F2 1.63"}, "bader_charges_e": {"Al1": 2.6, "F4": -0.87}}, {"state": "(AlFCl₂)₂", "formula": "Al₂Cl₄F₂", "bonded_neighbours_Å": {"Al1": "F6 1.80, F2 1.80, Cl4 2.06, Cl3 2.06", "Al5": "F2 1.80, F6 1.80, Cl8 2.06, Cl7 2.06"}, "bader_charges_e": {"Al1": 2.53, "Al5": 2.53, "F6": -0.91, "Cl8": -0.81}}, {"state": "SiCl₄", "formula": "SiCl₄", "bonded_neighbours_Å": {"Si1": "Cl3 2.02, Cl2 2.02, Cl5 2.02, Cl4 2.02"}, "bader_charges_e": {"Si1": 3.03, "Cl5": -0.76}}, {"state": "SiFCl₃", "formula": "SiCl₃F", "bonded_neighbours_Å": {"Si1": "F2 1.57, Cl3 2.01, Cl4 2.01, Cl5 2.01"}, "bader_charges_e": {"Si1": 3.14, "F2": -0.86, "Cl5": -0.76}}]}, "run_times": ["r²SCAN+rVV10 relaxation in our DFT code, with the learned potential PET-MAD choosing the steps, 17 runs (100 to 104 atoms): 39 to 113 s each on 16 vCPUs (AMD EPYC, Intel Xeon).", "r²SCAN+rVV10 single point in our DFT code, with a search for lower electronic states, 17 runs (100 to 104 atoms): 46 to 218 s each on 16 vCPUs (AMD EPYC, AMD EPYC 9755, Intel Xeon).", "search for low forms with the learned potential PET-MAD and D3(BJ), 5 runs (100 to 104 atoms): 785 to 2,497 s each on 16 vCPUs (AMD EPYC, Intel Xeon).", "search for low forms with the learned potential PET-MAD and D3(BJ), 4 runs (100 to 104 atoms): 1,318 to 2,254 s each on 32 vCPUs (AMD EPYC).", "rev-vdW-DF2 single point in our DFT code, with a search for lower electronic states, 5 runs (100 to 104 atoms): 31 to 107 s each on 16 vCPUs (AMD EPYC, Intel Xeon).", "RPBE single point in our DFT code, with a search for lower electronic states, 5 runs (100 to 104 atoms): 21 to 107 s each on 16 vCPUs (AMD EPYC, Intel Xeon).", "HSE06-D3(BJ) single point in our DFT code, with a search for lower electronic states, 3 runs (100 to 104 atoms): 11 to 12 s each on one H200.", "ωB97M-V single point in our DFT code, with a search for lower electronic states, 3 runs (100 to 104 atoms): 23 to 33 s each on one H200.", "HSE06-D3(BJ) single point in our DFT code, with a search for lower electronic states (104 atoms): 343 s on 16 vCPUs (AMD EPYC 9755).", "ωB97M-V single point in our DFT code, with a search for lower electronic states (104 atoms): 1,212 s on 16 vCPUs (AMD EPYC 9755).", "search for a molecule's low forms with the learned potential OrbMol-v2, 7 runs (2 to 7 atoms): 9 to 21 s each on 8 vCPUs (AMD EPYC).", "r²SCAN+rVV10 relaxation of a molecule in our DFT code, with the learned potential OrbMol-v2 choosing the steps, 7 runs (2 to 8 atoms): 12 to 19 s each on 16 vCPUs (AMD EPYC).", "r²SCAN+rVV10 single point of a molecule in our DFT code, with a search for lower electronic states, 7 runs (2 to 8 atoms): 29 to 37 s each on 8 vCPUs (AMD EPYC).", "rev-vdW-DF2 single point of a molecule in our DFT code, with a search for lower electronic states, 7 runs (2 to 8 atoms): 18 to 26 s each on 8 vCPUs (AMD EPYC).", "RPBE single point of a molecule in our DFT code, with a search for lower electronic states, 7 runs (2 to 8 atoms): 9 to 12 s each on 8 vCPUs (AMD EPYC).", "HSE06-D3(BJ) single point of a molecule in our DFT code, with a search for lower electronic states, 6 runs (2 to 5 atoms): 17 to 28 s each on 8 vCPUs (AMD EPYC).", "ωB97M-V single point of a molecule in our DFT code, with a search for lower electronic states, 6 runs (2 to 5 atoms): 56 to 99 s each on 8 vCPUs (AMD EPYC).", "HSE06-D3(BJ) single point in our DFT code, with a search for lower electronic states (100 atoms): 17 s on one H100.", "ωB97M-V single point in our DFT code, with a search for lower electronic states (100 atoms): 36 s on one H100.", "HSE06-D3(BJ) single point of a molecule in our DFT code, with a search for lower electronic states (8 atoms): 12 s on one H200.", "ωB97M-V single point of a molecule in our DFT code, with a search for lower electronic states (8 atoms): 17 s on one H100."]}